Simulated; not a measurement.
{"formula": "Sc2Mg3Ga3", "space_group": "Pm", "property": "plasma frequency and Fermi velocity", "method": {"name": "r²SCAN", "program": "The DFT code and BoltzTraP2 26.3.1", "known_error": "In our tests on 28 metals, its plasma frequencies missed the measured ones by 13% in the median and were mostly too high, most of all in the magnets Fe and FeSn, at 1.7 and 2.6 times the measured."}, "notes": ["BoltzTraP2 interpolated the bands from 392 irreducible k-points. The sums over the Fermi surface are at 300 K, without spin–orbit coupling. The plasma frequency is Drude's, unscreened. All electrons are taken to have one mean free path λ, which isn't calculated. Correlations that make electrons heavier are left out."], "values": {"plasma_frequency_eV": 3.96, "rms_fermi_velocity_1e5_m_per_s": 5.24, "resistivity_times_mean_free_path_1e-16_ohm_m2": 18.0, "lowest_plasma_frequency_eV": 3.29, "highest_plasma_frequency_eV": 4.43, "resistivity_times_mean_free_path_along_best_axis_1e-16_ohm_m2": 15.7, "resistivity_times_mean_free_path_along_worst_axis_1e-16_ohm_m2": 23.6}, "structure": {"cell": {"a": 5.877, "b": 4.723, "c": 6.039, "beta": 115.09}, "sites": [["Sc", "1a", 0, 0, 0], ["Sc", "1b", 0.3159, 0.5, 0.7307], ["Mg", "1a", 0.4945, 0, 0.5098], ["Mg", "1a", 0.9822, 0, 0.4998], ["Mg", "1b", 0.7983, 0.5, 0.1982], ["Ga", "1a", 0.5116, 0, 0.0191], ["Ga", "1b", 0.3073, 0.5, 0.2344], ["Ga", "1b", 0.8052, 0.5, 0.6863]], "relaxed_in": "r²SCAN", "starting_structure": "a calculated one from the Open Quantum Materials Database"}, "ground_state": {"method": "r²SCAN", "program": "dft", "energy_above_hull_meV_per_atom": 70, "magnetic_order": "none"}, "notes_on_the_results": {"notes": ["The plasma frequency is 4.43 eV at 19° from a, 4.07 along b and 3.29 at 19° from the normal to the ab plane, with a root mean square of 3.96. On their own k-mesh, these sums have 0.41 states per eV and atom at the Fermi level.", "The resistivity times λ is 15.7 × 10⁻¹⁶ Ω m² along b, 16.5 at 15° from a and 23.6 at 15° from the normal to the ab plane, with a harmonic mean of 18.0."]}, "run_times": {"this_property": ["r²SCAN single point with band energies, 3 runs (8 atoms, 294 k-points): from 12 s (bands at 150 k-points) to 18 s (bands at 320 k-points) on 16 vCPUs (AMD EPYC), summing to 45 s.", "BoltzTraP2, band interpolation and Boltzmann transport, 2 runs (8 atoms, 5 bands): 5 s (150 irreducible k-points) and 5 s (392 irreducible k-points) on 4 vCPUs (AMD EPYC).", "Together these used 13 vCPU-minutes."]}}